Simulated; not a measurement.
{"material": "amorphous SiO₂/largely crystalline HfO₂ with an oxide layer of Hg", "family": "dipole layers between amorphous silica and largely crystalline hafnia", "design": {"dopant": "Hg", "codopant": null, "share": 50}, "added_cations_1e14_per_cm2": {"Hg": 7.26}, "method": "Learned potentials made this structure. NEP89 quenched the two films, and PET-MAD relaxed them, and then, with every mass set to 25 u, melted the middle of the stack at 5000 K, held it at 3200 K for 4.5 ps, cooled it to 1400 K in 9 ps and then to 100 K, and relaxed it. r²SCAN at 500 eV (PAW, Γ point, dipole correction) then relaxed it for up to 12 steps, towards 0.12 eV/Å. Atoms tagged 0 stayed where the potentials put them, and those tagged 2 moved as one body. The undoped stacks' and crystalline oxides' values were calculated beforehand in the DFT code, with the same PAW files. A threshold shift is the vacuum step of a blank, which is the same stack with a layer of HfO₂, less this stack's.", "check_against_measurements": "This method missed its check: for six elements, differences between mean shifts were 0.32 V off, where 0.25 was allowed and predicting no change gives 0.44. That supports a large change's direction, and not its size. The other quantities are unchecked. No measured shift was compared for Hg.", "limits": "There is no silicon channel, gate metal or fixed charge, and the layer was put at the interface by hand. The potentials have no explicit long-range electrostatics. PET-MAD's energies favour large dipoles more than r²SCAN's do, so it probably exaggerates differences between layers. The slab's free faces can set its gap. The melt's height is fixed by an assumed volume for each oxide, which the added thickness mostly repeats.", "note": "This is one small glass. Its step scatters from glass to glass by 0.6 to 1.2 V, depending on the layer, so only the mean of many is a prediction. A state's shares are as the DFT code divides it among the atoms, and another division would give other shares.", "zero_of_the_shifts": "The blank only adds HfO₂ to HfO₂, which should shift nothing, yet its vacuum step lies 0.26 ± 0.05 V from that of the stack with no layer, for an unknown cause. So the zero of these shifts is unsure by about that much, and those from the blank were mostly more negative than the measured ones.", "r2SCAN": {"vacuum_step_hafnia_less_silica_eV": -0.585, "slab_gap_eV": 2.034, "highest_filled_state_shares": {"O": 0.95, "Si": 0.0, "Hf": 0.04, "Hg": 0.0}, "lowest_empty_state_shares": {"O": 0.51, "Si": 0.02, "Hf": 0.03, "Hg": 0.44}, "threshold_shift_V": -1.023, "largest_force_left_eV_per_angstrom": 0.115, "dopants": {"Hg": {"effective_coordination_number": 2.36, "oxygen_bond_angstrom": 2.078, "share_of_its_oxygens_on_Si": 0.27, "share_of_its_oxygens_on_Hf": 0.8}}, "Si_O_Si_bridges": 44, "oxygens_on_one_Si": 8, "O_O_bonds": 0}, "structure_from_the_learned_potentials": {"cell_angstrom": [10.5, 10.5, 29.0], "elements": "O O O Si O Si O Si O O O Si Si O Si O Si O O Si O O O Si Si O O O Si Si O Si O Si O Si O Si O Si O O Si O Si O O O O Si O O O O O O O O O O Si O Si O Si O O O O O Si O Hf Hf O Hf O O O O O O Hf O Hf Hf O Hf O Hf O O O O O Hf Hf Hf O O Hf O Hf O O O O Hf Hf O O O Hf O O O Hf O O Hf O O O Hf O O O O O O Hf O Hf O O O Hf O O Hf O O Hf O O O Hg Hg O Hg Hg Hg O O Hg Hg Hg O O O", "tags": "1110100110100011111010010000001110010101011001001011010100111100100011102221121221221211112211121112121211212121221211222122212121112122121212211111111111111111", "positions_angstrom": [[2.613, 5.908, 9.975], [5.16, 9.892, 14.431], [4.584, 0.188, 9.814], [3.048, 6.274, 8.474], [5.788, 5.796, 9.851], [3.704, 4.766, 6.009], [3.866, 1.414, 7.519], [3.36, 0.501, 10.83], [1.689, 6.899, 12.269], [5.513, 8.206, 5.394], [6.588, 4.616, 12.136], [8.765, 9.824, 6.327], [5.03, 0.634, 8.336], [2.208, 0.648, 5.57], [2.603, 7.221, 10.959], [10.105, 8.273, 12.035], [5.622, 7.19, 9.007], [6.349, 8.504, 12.612], [8.535, 1.579, 9.85], [8.962, 6.721, 6.518], [4.021, 7.534, 11.581], [8.94, 5.704, 7.798], [10.147, 10.12, 5.482], [0.076, 6.714, 12.24], [7.987, 1.631, 8.314], [7.657, 6.452, 5.548], [0.04, 3.918, 8.955], [5.44, 9.821, 7.445], [5.764, 9.775, 5.838], [8.961, 4.293, 8.594], [3.372, 10.036, 12.158], [7.065, 8.265, 11.227], [2.003, 0.42, 9.914], [3.611, 1.467, 5.919], [2.461, 5.691, 5.406], [7.054, 5.396, 10.783], [8.666, 0.412, 7.517], [8.996, 1.747, 11.378], [1.766, 6.825, 7.653], [1.268, 9.635, 9.212], [6.324, 6.992, 7.592], [8.031, 4.439, 9.916], [2.899, 3.216, 12.15], [6.371, 1.542, 8.386], [6.106, 6.777, 5.986], [9.848, 3.116, 11.518], [8.414, 3.063, 7.664], [5.112, 5.533, 5.583], [1.964, 8.386, 9.988], [1.471, 6.856, 6.044], [6.233, 8.386, 9.854], [10.229, 9.549, 9.678], [4.819, 0.511, 5.242], [1.767, 3.77, 11.14], [8.879, 8.308, 6.923], [5.808, 3.773, 14.493], [3.632, 4.993, 7.63], [3.628, 3.132, 5.596], [10.346, 5.646, 11.015], [9.956, 0.496, 11.859], [9.649, 9.543, 11.165], [7.788, 6.789, 11.204], [1.202, 9.896, 5.989], [1.726, 8.403, 5.509], [5.363, 4.786, 13.26], [1.096, 9.805, 7.593], [4.09, 7.516, 8.673], [7.354, 10.024, 5.51], [7.73, 1.85, 12.439], [2.288, 2.599, 13.525], [0.3, 4.13, 10.612], [10.402, 6.494, 5.776], [4.119, 9.491, 23.324], [9.376, 9.486, 23.336], [5.266, 0.738, 23.758], [5.783, 9.373, 19.29], [1.358, 4.086, 20.039], [0.34, 2.486, 21.939], [1.506, 0.831, 20.129], [5.592, 5.99, 21.939], [5.262, 4.24, 23.753], [4.135, 0.161, 19.327], [4.115, 5.987, 23.323], [8.122, 2.486, 21.753], [4.544, 8.113, 13.429], [1.457, 0.738, 22.221], [4.022, 4.307, 19.539], [0.662, 7.595, 18.33], [3.997, 4.336, 12.516], [5.121, 6.086, 19.766], [0.343, 9.487, 21.94], [8.117, 5.989, 21.752], [5.267, 8.974, 17.334], [6.621, 2.953, 17.695], [4.159, 7.902, 19.409], [1.452, 7.736, 22.217], [5.776, 4.348, 16.576], [0.364, 2.443, 19.443], [9.471, 7.615, 19.543], [2.826, 0.742, 23.696], [3.774, 7.564, 17.099], [0.019, 7.732, 23.751], [2.522, 4.311, 18.159], [5.262, 7.738, 23.754], [0.239, 9.577, 18.635], [2.315, 8.808, 17.664], [8.08, 0.738, 23.714], [2.405, 9.593, 19.558], [4.117, 2.487, 23.325], [6.605, 0.759, 20.114], [2.865, 5.984, 21.734], [10.159, 6.652, 16.894], [1.453, 4.236, 22.218], [2.871, 9.498, 21.736], [1.26, 2.81, 17.754], [5.597, 9.491, 21.944], [7.496, 2.564, 19.452], [5.278, 6.271, 13.812], [2.822, 4.239, 23.692], [9.374, 2.483, 23.335], [0.337, 5.985, 21.935], [7.304, 5.575, 15.98], [8.077, 7.738, 23.709], [6.707, 4.238, 22.235], [0.019, 4.235, 23.753], [9.177, 1.203, 19.476], [2.87, 2.485, 21.735], [6.536, 7.61, 20.143], [2.823, 7.74, 23.686], [0.808, 0.53, 15.135], [9.035, 9.664, 19.671], [3.569, 7.792, 15.186], [9.371, 5.984, 23.334], [9.53, 4.027, 15.357], [8.076, 4.237, 23.709], [8.126, 9.495, 21.753], [9.065, 6.148, 15.411], [0.023, 0.735, 23.756], [1.589, 7.822, 20.142], [6.712, 0.739, 22.238], [8.525, 8.184, 15.056], [5.596, 2.488, 21.945], [6.707, 7.739, 22.236], [5.234, 6.041, 17.746], [2.235, 6.226, 17.78], [6.621, 4.341, 20.13], [8.06, 3.364, 14.016], [6.382, 0.521, 13.347], [3.826, 3.956, 16.711], [4.178, 2.206, 19.698], [0.737, 3.276, 14.583], [9.956, 9.601, 15.14], [9.976, 6.16, 13.603], [7.611, 9.504, 18.403], [6.828, 8.734, 16.057], [2.158, 0.069, 13.719], [9.076, 5.643, 19.576], [8.06, 9.519, 11.071], [3.631, 2.005, 11.364], [9.186, 3.665, 19.202]]}, "structure_after_r2SCAN": {"cell_angstrom": [10.5, 10.5, 29.0], "elements": "O O O Si O Si O Si O O O Si Si O Si O Si O O Si O O O Si Si O O O Si Si O Si O Si O Si O Si O Si O O Si O Si O O O O Si O O O O O O O O O O Si O Si O Si O O O O O Si O Hf Hf O Hf O O O O O O Hf O Hf Hf O Hf O Hf O O O O O Hf Hf Hf O O Hf O Hf O O O O Hf Hf O O O Hf O O O Hf O O Hf O O O Hf O O O O O O Hf O Hf O O O Hf O O Hf O O Hf O O O Hg Hg O Hg Hg Hg O O Hg Hg Hg O O O", "tags": "1110100110100011111010010000001110010101011001001011010100111100100011102221121221221211112211121112121211212121221211222122212121112122121212211111111111111111", "positions_angstrom": [[2.589, 5.927, 9.964], [5.114, 10.114, 14.088], [4.562, 0.217, 9.818], [3.048, 6.274, 8.474], [5.816, 5.857, 9.843], [3.704, 4.766, 6.009], [3.866, 1.414, 7.519], [3.318, 0.513, 10.818], [1.716, 6.978, 12.241], [5.513, 8.206, 5.394], [6.627, 4.914, 12.17], [8.765, 9.824, 6.327], [5.03, 0.634, 8.336], [2.208, 0.648, 5.57], [2.586, 7.271, 10.898], [10.15, 8.383, 11.969], [5.628, 7.241, 9.002], [6.379, 8.333, 12.588], [8.541, 1.625, 9.85], [8.962, 6.721, 6.518], [4.041, 7.598, 11.418], [8.94, 5.704, 7.798], [10.147, 10.12, 5.482], [0.098, 6.819, 12.168], [7.987, 1.631, 8.314], [7.657, 6.452, 5.548], [0.04, 3.918, 8.955], [5.44, 9.821, 7.445], [5.764, 9.775, 5.838], [8.961, 4.293, 8.594], [3.242, 9.99, 12.101], [7.098, 8.302, 11.187], [1.978, 0.463, 9.887], [3.611, 1.467, 5.919], [2.461, 5.691, 5.406], [7.112, 5.501, 10.738], [8.666, 0.412, 7.517], [9.004, 1.876, 11.369], [1.766, 6.825, 7.653], [1.222, 9.683, 9.205], [6.324, 6.992, 7.592], [8.034, 4.451, 9.922], [2.906, 3.282, 12.125], [6.371, 1.542, 8.386], [6.106, 6.777, 5.986], [9.879, 3.217, 11.508], [8.414, 3.063, 7.664], [5.112, 5.533, 5.583], [1.894, 8.406, 9.938], [1.471, 6.856, 6.044], [6.248, 8.46, 9.82], [10.181, 9.673, 9.665], [4.819, 0.511, 5.242], [1.798, 3.769, 11.061], [8.879, 8.308, 6.923], [5.747, 3.945, 14.382], [3.632, 4.993, 7.63], [3.628, 3.132, 5.596], [10.414, 5.721, 10.958], [9.919, 0.6, 11.872], [9.62, 9.657, 11.16], [7.924, 6.889, 11.005], [1.202, 9.896, 5.989], [1.726, 8.403, 5.509], [5.291, 4.952, 13.166], [1.096, 9.805, 7.593], [4.09, 7.516, 8.673], [7.354, 10.024, 5.51], [7.74, 2.08, 12.402], [2.314, 2.831, 13.559], [0.337, 4.191, 10.585], [10.402, 6.494, 5.776], [3.882, 10.31, 22.924], [9.139, 10.306, 22.936], [5.029, 1.558, 23.358], [5.576, 10.161, 18.885], [1.097, 4.879, 19.623], [0.103, 3.306, 21.54], [1.27, 1.642, 19.724], [5.354, 6.809, 21.539], [5.025, 5.06, 23.353], [3.912, 0.932, 18.871], [3.878, 6.807, 22.924], [7.885, 3.306, 21.353], [4.472, 8.298, 13.238], [1.22, 1.558, 21.822], [3.796, 5.076, 19.174], [0.475, 8.344, 17.996], [4.055, 4.397, 12.287], [4.917, 6.853, 19.384], [0.106, 10.307, 21.541], [7.88, 6.809, 21.352], [5.141, 9.66, 16.928], [6.276, 3.61, 17.415], [3.961, 8.688, 19.014], [1.215, 8.556, 21.818], [5.5, 4.977, 16.24], [0.106, 3.233, 19.03], [9.274, 8.397, 19.173], [2.589, 1.562, 23.297], [3.586, 8.302, 16.787], [-0.218, 8.552, 23.351], [2.292, 5.082, 17.816], [5.025, 8.558, 23.355], [0.027, 10.35, 18.218], [2.109, 9.566, 17.266], [7.843, 1.558, 23.315], [2.172, 10.419, 19.138], [3.88, 3.307, 22.926], [6.357, 1.55, 19.724], [2.628, 6.804, 21.335], [10.036, 7.032, 16.778], [1.216, 5.056, 21.819], [2.634, 10.318, 21.336], [1.04, 3.549, 17.34], [5.36, 10.31, 21.544], [7.284, 3.335, 19.105], [4.949, 6.35, 13.877], [2.585, 5.059, 23.292], [9.137, 3.303, 22.936], [0.1, 6.804, 21.536], [7.19, 6.016, 15.74], [7.84, 8.558, 23.309], [6.47, 5.058, 21.835], [-0.218, 5.054, 23.354], [8.957, 1.972, 19.154], [2.632, 3.305, 21.335], [6.327, 8.409, 19.742], [2.586, 8.56, 23.287], [0.705, 0.882, 14.98], [8.844, 10.429, 19.303], [3.295, 8.336, 14.861], [9.134, 6.804, 22.935], [9.478, 4.308, 15.346], [7.839, 5.057, 23.309], [7.889, 10.315, 21.354], [9.012, 6.42, 15.294], [-0.214, 1.555, 23.356], [1.385, 8.632, 19.749], [6.474, 1.559, 21.839], [8.478, 8.493, 14.883], [5.359, 3.308, 21.545], [6.47, 8.559, 21.836], [5.032, 6.769, 17.364], [2.092, 7.008, 17.502], [6.411, 5.167, 19.734], [8.018, 3.566, 14.067], [6.371, 0.749, 13.139], [3.54, 4.658, 16.342], [3.971, 2.968, 19.285], [0.782, 3.513, 14.708], [9.864, 9.943, 14.978], [9.931, 6.304, 13.505], [7.424, 10.298, 18.028], [6.779, 9.081, 15.865], [2.106, 0.251, 13.674], [8.785, 6.414, 19.207], [8.024, 9.618, 11.129], [3.59, 1.975, 11.438], [8.937, 4.435, 18.703]]}, "run_times": ["melt and quench of 2 cells with the learned potential PET-MAD, 64 runs (160 atoms): 2,447 to 7,797 s each on 4 vCPUs (AMD EPYC, Intel Xeon).", "r²SCAN relaxation, 121 runs (160 atoms): 114 to 1,939 s each on 16 vCPUs (AMD EPYC, Intel Xeon).", "HSE06 single point, 3 runs (160 atoms): 553 to 1,151 s each on 16 vCPUs (AMD EPYC, Intel Xeon)."]}